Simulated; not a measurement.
{"material": "amorphous SiO₂/largely crystalline HfO₂ with an oxide layer of 50% Mg and 50% W", "family": "dipole layers between amorphous silica and largely crystalline hafnia", "design": {"dopant": "Mg", "codopant": "W", "share": 50}, "added_cations_1e14_per_cm2": {"Mg": 3.63, "W": 3.63}, "method": "Learned potentials made this structure. NEP89 quenched the two films, and PET-MAD relaxed them, and then, with every mass set to 25 u, melted the middle of the stack at 5000 K, held it at 3200 K for 4.5 ps, cooled it to 1400 K in 9 ps and then to 100 K, and relaxed it. r²SCAN at 500 eV (PAW, Γ point, dipole correction) then relaxed it for up to 12 steps, towards 0.12 eV/Å. Atoms tagged 0 stayed where the potentials put them, and those tagged 2 moved as one body. The undoped stacks' and crystalline oxides' values were calculated beforehand in the DFT code, with the same PAW files. A threshold shift is the vacuum step of a blank, which is the same stack with a layer of HfO₂, less this stack's.", "check_against_measurements": "This method missed its check: for six elements, differences between mean shifts were 0.32 V off, where 0.25 was allowed and predicting no change gives 0.44. That supports a large change's direction, and not its size. The other quantities are unchecked. No measured shift was compared for W.", "limits": "There is no silicon channel, gate metal or fixed charge, and the layer was put at the interface by hand. The potentials have no explicit long-range electrostatics. PET-MAD's energies favour large dipoles more than r²SCAN's do, so it probably exaggerates differences between layers. The slab's free faces can set its gap. The melt's height is fixed by an assumed volume for each oxide, which the added thickness mostly repeats.", "note": "This is one small glass. Its step scatters from glass to glass by 0.6 to 1.2 V, depending on the layer, so only the mean of many is a prediction. A state's shares are as the DFT code divides it among the atoms, and another division would give other shares.", "zero_of_the_shifts": "The blank only adds HfO₂ to HfO₂, which should shift nothing, yet its vacuum step lies 0.26 ± 0.05 V from that of the stack with no layer, for an unknown cause. So the zero of these shifts is unsure by about that much, and those from the blank were mostly more negative than the measured ones. This layer's mean shift is negative from the blank and positive from the stack with no layer, so the calculation doesn't show which way it moves a threshold.", "threshold_shift_of_all_cells_V": {"mean": -0.218, "standard_error": 0.084, "cells": 128, "mean_from_the_stack_with_no_layer": 0.047}, "r2SCAN": {"vacuum_step_hafnia_less_silica_eV": -1.229, "slab_gap_eV": 2.734, "highest_filled_state_shares": {"Si": 0.04, "O": 0.94, "Hf": 0.0, "W": 0.0, "Mg": 0.01}, "lowest_empty_state_shares": {"Si": 0.01, "O": 0.39, "Hf": 0.07, "W": 0.53, "Mg": 0.0}, "threshold_shift_V": -0.298, "largest_force_left_eV_per_angstrom": 0.103, "dopants": {"Mg": {"effective_coordination_number": 3.63, "oxygen_bond_angstrom": 1.971, "share_of_its_oxygens_on_Si": 0.56, "share_of_its_oxygens_on_Hf": 0.44}, "W": {"effective_coordination_number": 4.29, "oxygen_bond_angstrom": 1.814, "share_of_its_oxygens_on_Si": 0.21, "share_of_its_oxygens_on_Hf": 0.68}}, "Si_O_Si_bridges": 42, "oxygens_on_one_Si": 12, "O_O_bonds": 0}, "structure_from_the_learned_potentials": {"cell_angstrom": [10.5, 10.5, 30.0], "elements": "Si Si O O Si O Si O Si Si O O O O O O Si O O Si O O Si O O O O O Si O O O O Si O O Si Si O O Si O Si Si O O Si Si O O O O O O Si O O O O O O O Si O O Si O Si Si O O Si O O O Hf Hf O Hf Hf O Hf Hf O O O O O O Hf O O O O O O O O O Hf Hf O O O Hf Hf O O O Hf O O O O Hf O Hf O O Hf Hf O Hf Hf Hf Hf O O O O O Hf O Hf O O O O O Hf O O O Hf O O O O O O O W Mg O Mg O O O O O W Mg O W O O W Mg", "tags": "101011110001111000100001101100000001100111100011101010011100011000010001112212221112122122111221222121121112122221211122121121211122221121211122111111111111111111111111", "positions_angstrom": [[9.594, 3.595, 13.612], [3.743, 7.962, 6.45], [5.135, 0.014, 13.264], [6.683, 7.696, 8.345], [0.152, 5.129, 11.174], [1.304, 8.062, 9.688], [6.219, 9.582, 12.344], [2.646, 5.57, 9.384], [7.82, 4.75, 7.503], [2.595, 2.684, 7.78], [5.491, 1.182, 6.616], [9.742, 2.233, 12.78], [8.118, 7.65, 18.357], [5.9, 2.818, 12.969], [6.142, 10.022, 10.78], [7.615, 5.301, 9.022], [2.109, 6.927, 8.76], [10.08, 1.79, 8.616], [6.139, 6.614, 10.794], [6.416, 6.373, 9.23], [4.412, 10.348, 8.578], [3.906, 3.559, 8.099], [4.159, 0.345, 7.042], [3.874, 8.009, 10.687], [4.045, 6.152, 12.6], [9.396, 4.462, 7.34], [2.967, 3.711, 12.988], [4.077, 1.037, 10.852], [6.806, 7.455, 6.733], [1.114, 6.364, 7.628], [6.284, 1.548, 9.113], [2.072, 2.208, 9.216], [2.573, 7.153, 5.598], [4.028, 4.717, 9.22], [5.128, 5.672, 8.567], [0.178, 3.704, 10.394], [10.137, 7.869, 9.82], [6.64, 1.864, 7.548], [7.368, 5.939, 6.478], [0.186, 3.604, 14.797], [0.359, 1.079, 12.598], [1.589, 5.662, 11.675], [9.264, 8.998, 12.521], [9.496, 8.738, 6.805], [3.752, 9.564, 6.15], [1.523, 3.654, 7.106], [6.77, 2.968, 14.231], [0.577, 2.238, 9.813], [4.444, 4.168, 10.61], [0.493, 5.216, 5.41], [3.112, 9.827, 15.265], [6.892, 3.44, 7.27], [7.446, 1.425, 14.58], [9.544, 8.254, 8.366], [1.056, 6.641, 6.036], [9.991, 6.3, 10.269], [9.496, 8.88, 10.884], [0.693, 1.112, 10.998], [3.296, 7.754, 8.014], [2.926, 1.389, 6.889], [8.011, 1.134, 7.15], [1.678, 1.423, 13.555], [2.694, 5.33, 12.824], [10.473, 7.84, 5.853], [5.292, 7.533, 6.118], [9.605, 1.288, 7.122], [10.063, 10.273, 6.74], [5.247, 0.538, 9.86], [0.107, 3.94, 6.402], [7.954, 8.522, 6.263], [10.096, 2.412, 6.014], [4.847, 7.197, 11.628], [5.667, 0.325, 18.969], [5.62, 8.144, 12.71], [1.924, 4.012, 22.773], [8.643, 0.511, 24.155], [6.998, 1.848, 19.261], [4.642, 7.517, 22.579], [3.397, 0.513, 24.164], [6.058, 2.263, 23.054], [5.66, 10.384, 16.242], [9.79, 0.653, 20.497], [1.791, 2.21, 18.866], [9.894, 4.015, 22.568], [4.897, 2.305, 17.48], [9.893, 0.514, 22.572], [4.693, 2.266, 24.531], [5.691, 9.259, 21.008], [4.642, 0.517, 22.576], [0.81, 5.763, 23.054], [0.505, 0.702, 18.871], [3.153, 9.362, 20.658], [8.118, 3.862, 14.16], [9.891, 7.514, 22.569], [1.923, 7.515, 22.774], [8.116, 0.053, 19.653], [9.941, 2.266, 24.529], [7.501, 9.264, 24.578], [7.5, 5.759, 24.583], [3.787, 0.865, 16.719], [6.057, 9.263, 23.056], [2.187, 2.193, 16.817], [7.75, 1.598, 17.332], [2.25, 2.263, 24.59], [6.844, 5.941, 19.048], [4.258, 7.607, 20.521], [0.446, 9.433, 20.788], [2.251, 9.264, 24.589], [0.388, 8.954, 17.536], [3.395, 7.513, 24.166], [7.172, 0.513, 22.763], [4.643, 4.021, 22.579], [1.922, 0.513, 22.776], [3.328, 2.291, 20.209], [0.81, 2.263, 23.058], [8.625, 2.452, 20.255], [9.901, 4.08, 20.456], [3.583, 4.437, 18.55], [9.942, 9.259, 24.529], [8.646, 7.51, 24.155], [2.18, 3.346, 14.856], [7.499, 2.261, 24.578], [4.393, 0.448, 20.481], [1.916, 5.654, 19.291], [0.809, 9.262, 23.057], [1.631, 9.353, 19.205], [7.173, 4.013, 22.764], [5.784, 2.206, 20.909], [8.544, 5.211, 19.652], [3.562, 4.439, 15.969], [7.169, 7.511, 22.771], [3.395, 4.013, 24.165], [9.941, 5.76, 24.526], [8.646, 4.011, 24.154], [3.371, 5.699, 20.716], [0.192, 6.47, 18.292], [4.692, 5.764, 24.54], [9.881, 4.883, 12.623], [2.249, 5.764, 24.585], [4.585, 4.013, 20.423], [6.056, 3.526, 15.602], [0.728, 5.592, 20.894], [4.694, 9.266, 24.535], [6.055, 5.761, 23.062], [5.597, 7.586, 19.073], [0.777, 3.926, 18.853], [2.583, 7.54, 19.019], [9.651, 7.656, 13.203], [10.258, 10.186, 13.042], [7.76, 9.628, 12.802], [3.727, 1.787, 14.79], [7.352, 0.407, 16.074], [0.057, 6.327, 14.128], [6.122, 3.893, 18.923], [2.845, 9.567, 10.547], [8.405, 9.522, 16.23], [3.003, 0.256, 18.496], [9.649, 6.819, 15.84], [0.618, 2.282, 20.905], [5.917, 5.66, 17.187], [4.971, 4.134, 17.013], [4.4, 2.813, 11.829], [5.891, 5.688, 20.85], [3.352, 0.19, 13.741], [2.531, 9.753, 12.494], [1.892, 5.535, 14.238], [9.698, 7.613, 17.398], [6.8, 9.15, 19.337]]}, "structure_after_r2SCAN": {"cell_angstrom": [10.5, 10.5, 30.0], "elements": "Si Si O O Si O Si O Si Si O O O O O O Si O O Si O O Si O O O O O Si O O O O Si O O Si Si O O Si O Si Si O O Si Si O O O O O O Si O O O O O O O Si O O Si O Si Si O O Si O O O Hf Hf O Hf Hf O Hf Hf O O O O O O Hf O O O O O O O O O Hf Hf O O O Hf Hf O O O Hf O O O O Hf O Hf O O Hf Hf O Hf Hf Hf Hf O O O O O Hf O Hf O O O O O Hf O O O Hf O O O O O O O W Mg O Mg O O O O O W Mg O W O O W Mg", "tags": "101011110001111000100001101100000001100111100011101010011100011000010001112212221112122122111221222121121112122221211122121121211122221121211122111111111111111111111111", "positions_angstrom": [[9.648, 3.56, 13.638], [3.743, 7.962, 6.45], [5.176, 0.012, 13.26], [6.683, 7.696, 8.345], [0.176, 5.106, 11.183], [1.304, 8.059, 9.684], [6.223, 9.563, 12.334], [2.64, 5.561, 9.37], [7.82, 4.75, 7.503], [2.595, 2.684, 7.78], [5.491, 1.182, 6.616], [9.775, 2.199, 12.802], [8.137, 7.569, 18.336], [5.97, 2.856, 12.944], [6.142, 10.001, 10.769], [7.615, 5.301, 9.022], [2.109, 6.927, 8.76], [10.08, 1.79, 8.616], [6.161, 6.612, 10.796], [6.416, 6.373, 9.23], [4.412, 10.348, 8.578], [3.906, 3.559, 8.099], [4.159, 0.345, 7.042], [3.875, 7.956, 10.667], [4.07, 6.12, 12.605], [9.396, 4.462, 7.34], [3.015, 3.665, 12.998], [4.098, 1.043, 10.854], [6.806, 7.455, 6.733], [1.114, 6.364, 7.628], [6.284, 1.548, 9.113], [2.072, 2.208, 9.216], [2.573, 7.153, 5.598], [4.028, 4.717, 9.22], [5.128, 5.672, 8.567], [0.178, 3.687, 10.396], [10.14, 7.856, 9.816], [6.64, 1.864, 7.548], [7.368, 5.939, 6.478], [0.243, 3.54, 14.818], [0.385, 1.046, 12.591], [1.622, 5.616, 11.68], [9.27, 8.971, 12.502], [9.496, 8.738, 6.805], [3.752, 9.564, 6.15], [1.523, 3.654, 7.106], [6.825, 2.946, 14.222], [0.58, 2.228, 9.812], [4.44, 4.184, 10.617], [0.493, 5.216, 5.41], [3.158, 9.778, 15.256], [6.892, 3.44, 7.27], [7.476, 1.399, 14.544], [9.544, 8.254, 8.366], [1.056, 6.641, 6.036], [10.018, 6.29, 10.287], [9.488, 8.869, 10.868], [0.702, 1.097, 10.99], [3.296, 7.754, 8.014], [2.926, 1.389, 6.889], [8.011, 1.134, 7.15], [1.716, 1.36, 13.536], [2.729, 5.28, 12.827], [10.473, 7.84, 5.853], [5.292, 7.533, 6.118], [9.605, 1.288, 7.122], [10.063, 10.273, 6.74], [5.256, 0.532, 9.858], [0.107, 3.94, 6.402], [7.954, 8.522, 6.263], [10.096, 2.412, 6.014], [4.854, 7.168, 11.625], [5.672, 0.254, 18.951], [5.604, 8.136, 12.7], [1.916, 3.948, 22.761], [8.636, 0.447, 24.143], [7.013, 1.777, 19.235], [4.634, 7.452, 22.567], [3.389, 0.449, 24.152], [6.05, 2.198, 23.042], [5.716, 10.346, 16.245], [9.796, 0.588, 20.486], [1.803, 2.144, 18.852], [9.887, 3.951, 22.557], [4.924, 2.246, 17.48], [9.886, 0.45, 22.56], [4.685, 2.202, 24.519], [5.694, 9.197, 20.993], [4.635, 0.452, 22.565], [0.803, 5.699, 23.042], [0.519, 0.637, 18.864], [3.158, 9.3, 20.659], [8.18, 3.83, 14.2], [9.884, 7.45, 22.558], [1.915, 7.451, 22.762], [8.115, -0.015, 19.655], [9.933, 2.201, 24.517], [7.493, 9.2, 24.566], [7.493, 5.695, 24.572], [3.832, 0.789, 16.722], [6.05, 9.199, 23.044], [2.229, 2.126, 16.807], [7.788, 1.526, 17.315], [2.242, 2.199, 24.578], [6.864, 5.881, 19.042], [4.262, 7.538, 20.514], [0.453, 9.37, 20.78], [2.244, 9.2, 24.577], [0.393, 8.879, 17.555], [3.388, 7.449, 24.154], [7.165, 0.449, 22.751], [4.635, 3.956, 22.567], [1.915, 0.449, 22.764], [3.338, 2.232, 20.193], [0.802, 2.198, 23.046], [8.651, 2.385, 20.197], [9.915, 4.011, 20.441], [3.618, 4.384, 18.534], [9.934, 9.195, 24.517], [8.639, 7.445, 24.144], [2.232, 3.3, 14.869], [7.492, 2.196, 24.566], [4.406, 0.383, 20.47], [1.934, 5.587, 19.291], [0.801, 9.198, 23.046], [1.647, 9.296, 19.211], [7.165, 3.949, 22.752], [5.802, 2.131, 20.89], [8.555, 5.146, 19.648], [3.607, 4.406, 15.959], [7.162, 7.447, 22.759], [3.388, 3.949, 24.153], [9.934, 5.696, 24.514], [8.638, 3.946, 24.142], [3.376, 5.624, 20.718], [0.202, 6.374, 18.276], [4.685, 5.7, 24.529], [9.929, 4.845, 12.642], [2.242, 5.7, 24.573], [4.602, 3.947, 20.409], [6.092, 3.462, 15.601], [0.732, 5.528, 20.88], [4.687, 9.201, 24.523], [6.048, 5.696, 23.05], [5.601, 7.518, 19.07], [0.798, 3.863, 18.849], [2.591, 7.479, 19.021], [9.673, 7.625, 13.169], [10.276, 10.149, 13.022], [7.766, 9.588, 12.793], [3.775, 1.738, 14.789], [7.406, 0.358, 16.03], [0.101, 6.318, 14.107], [6.14, 3.829, 18.913], [2.868, 9.533, 10.518], [8.451, 9.47, 16.17], [3.024, 0.194, 18.491], [9.696, 6.768, 15.814], [0.626, 2.214, 20.895], [5.967, 5.591, 17.18], [5.011, 4.071, 17.006], [4.457, 2.814, 11.824], [5.897, 5.625, 20.841], [3.382, 0.152, 13.734], [2.594, 9.7, 12.478], [1.924, 5.491, 14.236], [9.725, 7.529, 17.388], [6.799, 9.086, 19.32]]}, "run_times": ["melt and quench of 2 cells with the learned potential PET-MAD, 64 runs (168 atoms): 2,163 to 6,279 s each on 4 vCPUs (AMD EPYC, Intel Xeon).", "r²SCAN relaxation, 128 runs (168 atoms): 108 to 1,215 s each on 16 vCPUs (AMD EPYC, Intel Xeon).", "HSE06 single point, 4 runs (168 atoms): 489 to 774 s each on 16 vCPUs (AMD EPYC)."]}